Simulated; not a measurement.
{"formula": "Ba4In2Te2S5", "space_group": "P4/mbm", "property": "spin–orbit splittings at the band edges", "method": {"name": "r²SCAN with spin–orbit coupling", "program": "dft", "known_error": "In our tests on 11 semiconductors with no atom heavier than tellurium, r²SCAN's split-off energies were typically 5% under the measured ones (in Carrier and Wei, arXiv:cond-mat/0403409), while its gaps are usually too narrow, and its spin splittings have had only one test against measurement (Sakano et al., arXiv:1205.3005)."}, "notes": ["The bands, and so the gap, were made self-consistent with spin–orbit coupling, with no atom moved.", "The crystal has an inversion, which with time reversal keeps every level twofold, so no band's spins are split.", "The remaining notes are on the crystal's structure and ground state.", "The gap in r²SCAN+rVV10 is typically 20 to 30% too narrow, by our tests.", "With spin–orbit coupling a gap in r²SCAN+rVV10 is usually too narrow, so it needn't be nearer the real one than the gap without."], "structure": {"cell": {"a": 8.37, "c": 11.042}, "sites": [["Ba", "4e", 0, 0, 0.2815], ["Ba", "4g", 0.1576, 0.6576, 0], ["In", "4f", 0, 0.5, 0.3396], ["Te", "4h", 0.185, 0.685, 0.5], ["S", "2a", 0, 0, 0], ["S", "8k", 0.3433, 0.8433, 0.1952]], "relaxed_in": "r²SCAN+rVV10", "starting_structure": "a calculated one from the Materials Project"}, "values": {"r²SCAN_gap_without_the_coupling_eV": 2.41, "r²SCAN_gap_with_the_coupling_eV": 2.29, "valence_top_at": "Γ", "conduction_bottom_at": "Γ", "valence_spin_splitting_meV": 0, "valence_spin_splitting_coefficient_α_eV_Å": 0, "conduction_spin_splitting_meV": 0, "conduction_spin_splitting_coefficient_α_eV_Å": 0}, "ground_state": {"method": "r²SCAN+rVV10", "program": "dft", "energy_above_hull_meV_per_atom": 0, "magnetic_order": "none"}, "notes_on_the_results": {"notes": ["Without the coupling, neither edge is a threefold level that lies clear of the other bands, so no split-off energy is given."]}, "run_times": {"this_property": ["r²SCAN single point (26 atoms, 18 k-points): 21 s on 4 vCPUs (AMD EPYC).", "r²SCAN single point (26 atoms, 64 k-points): 14 s on 16 vCPUs (AMD EPYC).", "r²SCAN single point with band energies, 4 runs (26 atoms, 18 k-points): from 8 s (bands at 12 k-points) to 14 s (bands at 18 k-points) on 16 vCPUs (AMD EPYC), summing to 43 s.", "r²SCAN single point with band energies, 2 runs (26 atoms, 18 k-points): 27 s (bands at 6 k-points) and 61 s (bands at 4 k-points) on 4 vCPUs.", "r²SCAN+SOC single point with band energies (26 atoms, 18 k-points, with a search for the band edges over many further k-points): 38 s on 16 vCPUs (AMD EPYC).", "Together these used 33 vCPU-minutes."]}}